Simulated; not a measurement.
{"series": "CH2CF2* → CHCF2* + H*, on the clean faces of conductors", "what_changes": "the face", "about": "These values are gathered from the members' own records, and the series may have further members that aren't given here. A pair of members is compared in the methods that have both. The methods disagree on it if two put it in opposite orders, each by more than any stated margin, and it's otherwise too close to tell if one is within that margin. Signs are counted likewise. A percentage is null where the mean size is within the margin. Agreement between methods doesn't show that they're right.", "quantities": [{"quantity": "the reaction's energy, in eV", "methods_and_checks": ["Plane-wave PAW DFT. rev-vdW-DF2 made the structures and vibrations, from starts that learned potentials proposed, and r²SCAN+rVV10, optB88-vdW and RPBE are single points on those structures. optB88-vdW is close kin to rev-vdW-DF2, so their agreement shows little, and RPBE has no dispersion, so it binds large fragments too weakly. A star marks what is adsorbed. Each fragment is alone in its cell on a clean face, where a film that grows is crowded and rough. Energies are electronic, with no zero-point energy unless they say so. Against 9 binding energies of H, O and small molecules on Ru, Rh and Ir, derived from measurements, the mean absolute error was 0.33 eV (29% of the mean size) in rev-vdW-DF2, 0.49 (43%) in r²SCAN+rVV10, 0.33 (29%) in optB88-vdW and 0.29 (25%) in RPBE. In rev-vdW-DF2, all of them were too strong. RPBE's error is mostly that of NH₃ and two alkanes, which it binds too weakly or not at all. In rev-vdW-DF2, 7 differences between them of over 0.2 eV (0.61 on average) were 25% off, and 100% had the right sign. So rev-vdW-DF2 missed our pass mark (0.2 eV and 25%, with differences under 50% off and 85% right in sign). Trends between faces are barely tested. No measured case had a halogen, a precursor or a large ligand, or was on Mo or a compound."], "members": [{"member": "Ir(100)", "rev-vdW-DF2": -0.22, "r²SCAN+rVV10": -0.33, "optB88-vdW": -0.12, "RPBE": -0.06}, {"member": "Ir(111)", "rev-vdW-DF2": -0.15, "r²SCAN+rVV10": -0.22, "optB88-vdW": -0.06, "RPBE": -0.05}, {"member": "Rh(100)", "rev-vdW-DF2": -0.04, "r²SCAN+rVV10": -0.13, "optB88-vdW": 0.04, "RPBE": 0.14}], "agreement": {"margin": 0.05, "all methods but RPBE": {"on_each_member's_sign": {"agree": 2, "disagree": 0, "too_close_to_tell": 1}, "on_each_pair's_order": {"agree": 3, "disagree": 0}}, "all methods": {"on_each_member's_sign": {"agree": 1, "disagree": 1, "too_close_to_tell": 1}, "on_each_pair's_order": {"agree": 2, "disagree": 0, "too_close_to_tell": 1}}, "r²SCAN+rVV10 against rev-vdW-DF2": {"on_each_member's_sign": {"agree": 2, "disagree": 0, "too_close_to_tell": 1}, "on_each_pair's_order": {"agree": 3, "disagree": 0}, "mean_difference": -0.09, "mean_absolute_difference_as_percent_of_the_mean_size": 65.9, "mean_absolute_difference_in_changes_between_members_as_percent_of_their_mean_size": 22.2}, "optB88-vdW against rev-vdW-DF2": {"on_each_member's_sign": {"agree": 2, "disagree": 0, "too_close_to_tell": 1}, "on_each_pair's_order": {"agree": 3, "disagree": 0}, "mean_difference": 0.09, "mean_absolute_difference_as_percent_of_the_mean_size": 65.9, "mean_absolute_difference_in_changes_between_members_as_percent_of_their_mean_size": 11.1}, "RPBE against rev-vdW-DF2": {"on_each_member's_sign": {"agree": 1, "disagree": 0, "too_close_to_tell": 2}, "on_each_pair's_order": {"agree": 2, "disagree": 0, "too_close_to_tell": 1}, "mean_difference": 0.147, "mean_absolute_difference_as_percent_of_the_mean_size": 107.3, "mean_absolute_difference_in_changes_between_members_as_percent_of_their_mean_size": 44.4}}}, {"quantity": "the barrier, as the rise from the reactants to the highest of them, the top and the products, in eV", "methods_and_checks": ["Plane-wave PAW DFT. rev-vdW-DF2 made the structures and vibrations, from starts that learned potentials proposed, and r²SCAN+rVV10, optB88-vdW and RPBE are single points on those structures. optB88-vdW is close kin to rev-vdW-DF2, so their agreement shows little, and RPBE has no dispersion, so it binds large fragments too weakly. A star marks what is adsorbed. Each fragment is alone in its cell on a clean face, where a film that grows is crowded and rough. Energies are electronic, with no zero-point energy unless they say so. Against 15 barriers of small molecules on Ru, Rh, Ir and NiAl, derived from measurements (three are those of functionals that match molecular beams, one of them RPBE), the mean absolute error was 0.41 eV (46% of the mean size) in rev-vdW-DF2, 0.50 (55%) in r²SCAN+rVV10, 0.35 (39%) in optB88-vdW and 0.16 (18%) in RPBE. On average rev-vdW-DF2 put the 7 from the gas 0.56 eV (77%) too low, the 5 splittings on the surface 0.29 eV (31%) too low and the 3 recombinations 0.28 eV (22%) too high. In rev-vdW-DF2, 29 differences between them of over 0.2 eV (0.87 on average) were 58% off, and 86% had the right sign. So rev-vdW-DF2 missed our pass mark (0.2 eV and 25%, with differences under 50% off and 85% right in sign). RPBE met it. Trends between faces are barely tested. No measured case had a halogen, a precursor or a large ligand, or was on Mo or a silicide."], "members": [{"member": "Ir(100)", "rev-vdW-DF2": 0.41, "r²SCAN+rVV10": 0.35, "optB88-vdW": 0.5, "RPBE": 0.54}, {"member": "Ir(111)", "rev-vdW-DF2": 0.34, "r²SCAN+rVV10": 0.27, "optB88-vdW": 0.46, "RPBE": 0.44}, {"member": "Rh(100)", "rev-vdW-DF2": 0.49, "r²SCAN+rVV10": 0.45, "optB88-vdW": 0.58, "RPBE": 0.65}], "agreement": {"margin": 0.05, "all methods but RPBE": {"on_each_member's_sign": {"agree": 3, "disagree": 0}, "on_each_pair's_order": {"agree": 2, "disagree": 0, "too_close_to_tell": 1}}, "all methods": {"on_each_member's_sign": {"agree": 3, "disagree": 0}, "on_each_pair's_order": {"agree": 2, "disagree": 0, "too_close_to_tell": 1}}, "r²SCAN+rVV10 against rev-vdW-DF2": {"on_each_member's_sign": {"agree": 3, "disagree": 0}, "on_each_pair's_order": {"agree": 3, "disagree": 0}, "mean_difference": -0.0567, "mean_absolute_difference_as_percent_of_the_mean_size": 13.7, "mean_absolute_difference_in_changes_between_members_as_percent_of_their_mean_size": 20.0}, "optB88-vdW against rev-vdW-DF2": {"on_each_member's_sign": {"agree": 3, "disagree": 0}, "on_each_pair's_order": {"agree": 2, "disagree": 0, "too_close_to_tell": 1}, "mean_difference": 0.1, "mean_absolute_difference_as_percent_of_the_mean_size": 24.2, "mean_absolute_difference_in_changes_between_members_as_percent_of_their_mean_size": 20.0}, "RPBE against rev-vdW-DF2": {"on_each_member's_sign": {"agree": 3, "disagree": 0}, "on_each_pair's_order": {"agree": 3, "disagree": 0}, "mean_difference": 0.13, "mean_absolute_difference_as_percent_of_the_mean_size": 31.5, "mean_absolute_difference_in_changes_between_members_as_percent_of_their_mean_size": 40.0}}}]}